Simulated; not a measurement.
{"formula": "Bi2GaTaO7", "space_group": "Imma", "property": "refractive index and optical absorption", "method": {"name": "r²SCAN with spin–orbit coupling, by independent particles, with the shift that would give HSE06's gap without the coupling, and without excitons, local fields or phonons", "program": "dft", "known_error": "In our tests it missed 15 measured gaps of compounds of Tl, Pb or Bi by 0.4 eV on average, mostly too low, and eight refractive indices were 4% too high."}, "notes": ["Each transition is smeared by 0.1 eV, which limits how well an onset is placed.", "The onsets share the error of HSE06's gap. In our tests on 25 oxides of early transition metals to which it gave 2 to 4 eV, HSE06 missed the measured gap, mostly an edge of absorption, by 0.4 eV on average, and was usually too wide.", "The remaining notes are on the crystal's structure and ground state.", "With spin–orbit coupling a gap in r²SCAN is usually too narrow, so it needn't be nearer the real one than the gap without."], "structure": {"cell": {"a": 7.33, "b": 7.409, "c": 10.426}, "sites": [["Bi", "4a", 0, 0, 0], ["Bi", "4c", 0.25, 0.25, 0.25], ["Ga", "4d", 0.25, 0.25, 0.75], ["Ta", "4b", 0, 0, 0.5], ["O", "4e", 0, 0.25, 0.1273], ["O", "4e", 0, 0.25, 0.428], ["O", "4e", 0, 0.25, 0.8285], ["O", "16j", 0.197, 0.047, 0.6254]], "relaxed_in": "r²SCAN", "starting_structure": "a calculated one from the Materials Project"}, "values": {"refractive_index_at_long_wavelengths": 2.47, "electronic_permittivity": 6.08, "refractive_index_at_589_nm": 2.61, "refractive_index_at_589_nm_by_polarisation": {"along a": 2.67, "along b": 2.54, "along c": 2.61}, "birefringence_at_long_wavelengths": 0.1, "birefringence_at_589_nm": 0.124, "abbe_number": 13, "onset_of_direct_absorption_at_1_per_μm_eV": 3.16, "onset_above_band_gap_eV": 0.42, "onset_of_direct_absorption_at_10_per_μm_eV": 3.68, "direct_absorption_at_589_nm_per_μm": 0, "efficiency_of_an_ideal_solar_cell_0.5_μm_thick_by_direct_absorption_percent": 3.1}, "ground_state": {"method": "r²SCAN", "program": "dft", "energy_above_hull_meV_per_atom": 91, "magnetic_order": "none"}, "notes_on_the_results": {"notes": ["Every transition is moved up by 0.78 eV, which without the coupling would make the least direct gap 3.27 eV, as in HSE06. The coupling narrows r²SCAN's least direct gap by 0.43 eV, to 2.06 eV, which the shift makes 2.84 eV. It narrows r²SCAN's band gap by 0.43 eV, and the same change turns the 3.17 eV in HSE06 into 2.74 eV.", "Direct absorption that is under 1 per μm, but can still matter in a thick piece, begins at the least direct gap of 2.84 eV.", "The polarisations' onsets lie close together: their spread, from where one reaches 1 per μm to where all do, is 0.08 eV.", "Up to 10 eV, the mean ε₂, smoothed by 0.1 eV, has a peak of 7.9 at 5.8 eV.", "Sunlight (AM1.5G) offers 3.7 mA/cm² above the band gap of 2.74 eV, of which a film 500 nm thick on a mirror, with no reflection at its front, absorbs 1.4 by direct transitions. With only the radiative loss of a perfect absorber with that gap, a film's efficiency would be 3.1%.", "Without the coupling, by the same functional and shift, absorption would reach 1 per μm at 3.75 eV, which is 0.58 eV above its band gap of 3.17 eV; the index at 589 nm would be 2.49; the Abbe number would be 18.6; a film's efficiency would be 0.5%.", "The remaining notes are on the crystal's structure and ground state.", "Without spin–orbit coupling, a wide gap in r²SCAN of an oxide of Bi is typically within about 10% of the measured edge of absorption."]}, "run_times": {"this_property": ["r²SCAN single point (22 atoms, 45 k-points): 9 s on 4 vCPUs (AMD EPYC).", "HSE06 single point with band energies (22 atoms, 45 k-points, bands at 6 k-points): 43 s on 16 vCPUs (AMD EPYC).", "r²SCAN+SOC single point with band energies (22 atoms, 45 k-points, with a search for the band edges over many further k-points): 31 s on 16 vCPUs (AMD EPYC).", "r²SCAN+SOC single point with independent-particle optics (22 atoms, 4×4×4 k-mesh, 12×12×12 k-mesh for the optics, 342 bands): 8.2 min on 16 vCPUs (AMD EPYC).", "r²SCAN single point with independent-particle optics (22 atoms, 4×4×4 k-mesh, 12×12×12 k-mesh for the optics, 171 bands): 78 s on 16 vCPUs (AMD EPYC).", "r²SCAN single point with independent-particle optics (22 atoms, 72 k-points, 36-point k-mesh for the optics, 171 bands, k·p interpolation between the k-points): 83 s on 4 vCPUs (AMD EPYC).", "Together these used 3.0 vCPU-hours."]}}